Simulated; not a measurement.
{"formula": "MgZn7Se8", "space_group": "F-43m", "property": "point defect", "of": {"defect": "interstitial Zn"}, "method": {"name": "HSE06 supercell at one k-point, with the atoms relaxed from where r²SCAN left them after a search in PBEsol, and corrected for its size, with r²SCAN's changes of energy in a larger supercell of 128 atoms", "program": "VASP 6.6.1, with our DFT code for the band gap and the permittivities, and pydefect 0.10.1 for the correction", "known_error": "This sort of defect wasn't checked systematically, but donors' levels deeper than 0.1 eV were 0.3 eV from measured ones on average, and anion vacancies' 0.5 eV; those tests had no larger supercell and no relaxation in the hybrid."}, "notes": ["Each charge's spin was chosen in PBEsol, at a k-point that splits degenerate levels, so a higher one may be the true one. Only its likeliest places were calculated, so a lower one may have been missed. Only the nearest neighbours are listed, so longer bonds may be left out.", "The remaining notes are on the crystal's structure and ground state.", "The gap in r²SCAN is typically 20 to 30% too narrow, by our tests."], "caution": "Some of these results are doubtful; see the notes after them.", "structure": {"cell": {"a": 11.402}, "sites": [["Mg", "4a", 0, 0, 0], ["Zn", "4b", 0.5, 0.5, 0.5], ["Zn", "24g", 0, 0.25, 0.25], ["Se", "16e", 0.128, 0.128, 0.128], ["Se", "16e", 0.6251, 0.6251, 0.6251]], "relaxed_in": "r²SCAN", "starting_structure": "an ordered model of a disordered alloy, made by putting other elements into a structure from the Materials Project or the Crystallography Open Database and relaxing it with the learned potential PET-OMat"}, "values": {"host_band_gap_eV": 2.49, "stable_charges": [2, 0], "further_charges_may_be_stable": true, "transition_levels": [{"charges": "+2/0", "above_valence_band_eV": 2.1, "below_conduction_band_eV": 0.39}]}, "ground_state": {"method": "r²SCAN", "program": "our DFT code", "energy_above_hull_meV_per_atom": 9, "magnetic_order": "none"}, "notes_on_the_results": {"notes": ["Charges from +2 to 0 were calculated, in a supercell of 64 atoms whose images lie 11.4 Å apart. There, at one mean-value k-point, away from Γ, VASP relaxed 22 defect structures with PBEsol, and then, with r²SCAN, the best at each charge that the defect held. A relaxation stops, often at its first step in the second functional, once it is predicted to gain under 4 meV more in the first or 8 meV in the second, and that gain is counted. One that runs out of steps may have up to 50 meV left. The size correction (after Kumagai and Oba) uses a static permittivity of 9.1.", "VASP then relaxed the perfect cell and three of the defect's structures in HSE06, on the same lattice. The perfect cell's atoms hardly moved. The valence-band top is the perfect cell's highest level, moved by r²SCAN's step from its k-point to the true top, and the gap of 2.5 eV is HSE06's by our DFT code.", "With r²SCAN, VASP also relaxed the states that are stable or nearly so in a larger supercell, of 128 atoms whose images lie 16.1 Å apart, and corrected them likewise. That changed their energies by +0.04 eV at +2, +0.02 eV at +1 and +0.04 eV at 0. HSE06 wasn't run in that cell, and its energies at those charges are given the same changes.", "As the Fermi level rises through the gap, the defect's charge goes from +2 to 0. (+2/0) lies 2.10 eV above the valence-band top and 0.39 eV below the conduction-band bottom. It takes more than one electron at once, but there the charge +1 lies 0.09 eV higher, so near that a negative U isn't shown. No negative state was found to be stable in the gap.", "Counting from the valence-band top, the study from r²SCAN's energies, in the same gap, has (+2/0) at 1.99 eV.", "At a charge of +2, it has 4 Se at 2.47 Å and 5 Zn at 2.98 to 3.00 Å. At a charge of 0, it has 3 Zn at 2.51 to 2.54 Å, 1 Mg at 2.65 Å and 5 Se at 2.82 to 3.02 Å.", "The defect's own relaxation in HSE06 gained 0.02 eV at +2, 0.01 eV at +1 and 0.03 eV at 0.", "The following capture's numbers are only for information, and aren't settled, since one of its two states isn't counted as stable. At a charge of 0 the defect can capture a hole from the valence-band top, which frees 2.01 eV. The atoms then move, by 2.6 amu^½ Å in mass-weighted distance, and give 0.34 eV to phonons, so the emission peaks at 1.67 eV. Of that relaxation, 0.08 eV is the correction for the cell's size, mostly for the ions' polarisation beyond it. The motion and its forces are only those within the cell. By the forces that set off that motion, the phonons' mean energy is 25 meV, and so the Huang–Rhys factor is 13. That makes the band 0.22 eV wide at half its height in the cold, and 0.32 eV at 300 K. The two states' parabolas cross 2.1 eV up, which is the classical barrier to capture without light. Any error in HSE06's gap passes into these energies. This capture is at the level (+1/0), 2.01 eV above the valence-band top and 0.48 eV below the conduction-band bottom. That isn't among the levels above, since the state at a charge of +1 misses being stable by 0.09 eV where it comes nearest. In that state, with one unpaired electron and 46% of the atoms' spin on one Zn, it has 3 Zn at 2.60 Å, 6 Se at 2.74 to 3.01 Å and 1 Mg at 2.77 Å.", "No run was made at a negative charge, since the search stops where PBEsol shows no level of the defect's own for more electrons, so such a state isn't ruled out.", "HSE06 often makes so wide a gap too narrow, by a few tenths of an eV or, in the widest, by over 2 eV, so levels may lie further from one edge or both than is given, and one just inside the true gap may be missed."]}, "run_times": {"this_property": ["Our DFT code, r²SCAN single point (16 atoms, 3×3×3 k-mesh): 11 s on 4 vCPUs (AMD EPYC).", "Our DFT code, HSE06 single point with band energies (16 atoms, 3×3×3 k-mesh, bands at 1 k-point): 47 s on 16 vCPUs (AMD EPYC).", "Our DFT code, r²SCAN single point with band energies (16 atoms, 4×4×4 k-mesh, bands at 4 k-points): 15 s on 4 vCPUs (AMD EPYC).", "Our DFT code, r²SCAN DFPT Γ-point phonons, permittivity and Born charges with their ground state (16 atoms, 4×4×4 k-mesh, further k-points of its own for the field's response): 81 s on 16 vCPUs (AMD EPYC).", "pydefect, finite-size charge corrections, 21 runs: 1 to 4 s each on 4 vCPUs (AMD EPYC), summing to 50 s.", "Its runs, timed or not, include those on the perfect crystal, and the semilocal search for the defect's structures."]}}